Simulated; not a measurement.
{"formula": "VWSe2S2", "space_group": "P-6m2", "property": "relaxed structure and formation energy", "method": {"name": "r²SCAN+rVV10", "program": "our DFT code", "known_error": "On layered crystals in our tests, it missed measured formation enthalpies by 0.08 eV per atom and volumes by 1.9% on average. Its competing phases and elements may have used one too. Put on one zero, their energies agreed within 0.13 meV per atom in nine of ten, but about one magnetic run in fifty ended in another state."}, "notes": ["A learned potential took the relaxation's first steps, and DFT finished it. No distortion of lower symmetry was looked for, except any that an order of spins or orbitals brings, so the crystal may be unstable against one.", "The values with spin–orbit coupling rest on a further run, with no atom moved and the spins started along c. All the others leave it out. In our tests on six compounds, our DFT code and VASP differed by 0.01 eV per atom on average in the coupling's effect on the formation energy.", "The hull is built from a list of measured and predicted phases of these elements, in the same method. Most of those were relaxed by a learned potential and then loosely by DFT, which in a few left the potential's cell as it was.", "In our tests the cohesive energies of 22 transition metals missed by 0.4 eV per atom on average, and a compound carries its elements' errors in proportion.", "Through its 6 Se, V shares edges with 6 V. Through its 6 S, W shares edges with 6 W.", "The formation energy is relative to bcc V, bcc W, trigonal Se and orthorhombic S₈.", "Our list of phases has no other structure of this formula, so none was compared.", "r²SCAN+rVV10 can choose the wrong magnetic order, or give one to a crystal that really has none."], "caution": "Some of these results are doubtful; see the notes after them.", "values": {"formation_energy_eV_per_atom": -0.865, "energy_above_hull_meV_per_atom": 21, "cohesive_energy_eV_per_atom": 5.01, "band_gap_eV": 0.1, "gap_is_direct": false, "least_direct_gap_eV": 0.84, "density_g_per_cm3": 6.58, "volume_Å3_per_atom": 19.23, "magnetic_order": "ferromagnetic", "kind_of_order_is_decided_in_this_method": false, "net_moment_μB_per_formula_unit": 1.0, "formation_energy_with_spin_orbit_eV_per_atom": -0.853, "band_gap_with_spin_orbit_eV": 0.09, "dimensions_of_bonding": 2, "is_polar": false, "nearest_neighbours_Å": {"W–S": 2.42, "V–Se": 2.47}, "neighbours": {"V": "6 Se at 2.47 Å and 6 V at 3.24 Å [VSe₆ trigonal prism]", "W": "6 S at 2.42 Å and 6 W at 3.24 Å [WS₆ trigonal prism]", "Se": "3 V at 2.47 Å", "S": "3 W at 2.42 Å"}, "lowest_mixture_of_other_formulas": [{"formula": "WS2", "space_group": "P6_3/mmc", "share_of_atoms": 0.5, "formation_energy_eV_per_atom": -0.916, "structure_is_from": "the Materials Project"}, {"formula": "V5Se8", "space_group": "C2/m", "share_of_atoms": 0.374, "formation_energy_eV_per_atom": -0.987, "structure_is_from": "the Materials Project"}, {"formula": "V2Se9", "space_group": "C2/c", "share_of_atoms": 0.126, "formation_energy_eV_per_atom": -0.471, "structure_is_from": "the Materials Project"}], "energy_above_that_mixture_meV_per_atom": 21}, "structure": {"cell": {"a": 3.238, "c": 12.707}, "sites": [["V", "1a", 0, 0, 0], ["W", "1d", "1/3", "2/3", 0.5], ["Se", "2h", "1/3", "2/3", 0.1265], ["S", "2g", 0, 0, 0.3788]], "relaxed_in": "r²SCAN+rVV10", "before_relaxation": {"source": "a calculated one, made by putting other elements into a structure from the Materials Project or the Crystallography Open Database and relaxing it with the learned potential PET-OMat", "space_group": "P-6m2", "cell": {"a": 3.253, "c": 14.191}, "sites": [["V", "1a", 0, 0, 0], ["W", "1d", "1/3", "2/3", 0.5], ["Se", "2h", "1/3", "2/3", 0.1146], ["S", "2g", 0, 0, 0.3909]]}}, "notes_on_the_results": {"notes": ["The strongest bonds, judged by their lengths, form layers, and the shortest contact between those is Se–S at 3.71 Å.", "The magnetic order is undecided, since the lowest states are too close to rank with confidence.", "The V ions lie on a symmetry axis and, by a rough count from the net moment, may have their d level partly filled, and no run started from a Jahn–Teller distortion that alternates from ion to ion. So r²SCAN+rVV10 could have missed a gap that needs such a distortion, or an order of the orbitals or charges.", "The band gap runs from the top of the valence bands at Γ in the majority spin to the bottom of the conduction bands at a point near k = (0.43, 0, 0) in the other. The least direct gap within one spin lies at K. Here k is in the reciprocal axes of the conventional cell.", "Calculated moments can open a gap as narrow as this crystal's in one that is really a metal, as r²SCAN's do in TaSe₂, though a real gap may also be wider."]}, "run_times": {"relaxation_and_ground_state": ["Our DFT code, r²SCAN+rVV10 single point, 10 runs: from 7 s (6 atoms, 98 k-points, spin-polarised) to 44 s (12 atoms, 216 k-points, spin-polarised, light settings) on 4 vCPUs, summing to 3.2 min.", "Our DFT code, r²SCAN+rVV10 single point, 4 runs (spin-polarised, light settings): from 11 s (12 atoms, 288 k-points) to 53 s (24 atoms, 108 k-points) on 16 vCPUs (AMD EPYC), summing to 1.8 min.", "Our DFT code, r²SCAN+rVV10 single point (24 atoms, 108 k-points, spin-polarised, light settings): 4 s on one H100 GPU.", "Our DFT code, r²SCAN+rVV10 relaxation, 2 runs (6 atoms, spin-polarised): 22 s (162 k-points, 7 steps) and 55 s (243 k-points, 3 steps) on 4 vCPUs.", "Our DFT code, r²SCAN+rVV10 relaxation, 2 runs (spin-polarised): 21 s (6 atoms, 900 k-points, 5 steps) and 21 s (12 atoms, 450 k-points, 2 steps) on 16 vCPUs (AMD EPYC).", "Our DFT code, r²SCAN+rVV10 single point with band energies, 2 runs (6 atoms, spin-polarised): 3 s (300 k-points, bands at 16 k-points) and 4 s (900 k-points, bands at 185 k-points) on one H100 GPU.", "Our DFT code, r²SCAN+rVV10 single point with band energies (6 atoms, 900 k-points, bands at 22 k-points, spin-polarised): 32 s on 4 vCPUs (Intel Xeon 6975P-C).", "Our DFT code, r²SCAN+rVV10+SOC single point with band energies (6 atoms, 300 k-points, bands at 16 k-points): 2.8 min on 4 vCPUs (Intel Xeon 6975P-C).", "Together these used 71 vCPU-minutes and 11 s of an H100."]}}